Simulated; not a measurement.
{"material": "GdSi on InAlAs₂(110)", "family": "semiconductors under one contact", "design": {"semiconductor": "InAlAs2", "face": "(110)", "contact": "GdSi"}, "name": "GdSi on InAlAs₂(110)", "semiconductor": "InAlAs2", "semiconductor_face": "(110)", "contact": "GdSi", "contact_structure": "FeB type", "contact_space_group": "Pnma", "spin": "none, so any magnetic order is left out", "terminating_element": null, "segregated_element": null, "method": "Periodic cells of alternating semiconductor and contact, each with two interfaces and its own orientation of the contact, which takes the strain. The learned potential PET-MAD chose each cell's endings and arrangement. Our DFT code then relaxed all but the semiconductor's middle in r²SCAN (PAW, 480 eV). A barrier joins r²SCAN's Fermi level to the bulk's HSE06 band edges through the electrostatic potential in that middle, with spin–orbit coupling in the valence edge. It and the interface energy are means of the cell's two interfaces. The interface energy is against the bulk semiconductor and the strained contact, whose strain energy is the learned potential's, at the chemical potentials given, which are in the middle of any range that is left free, and against the pure element for any added atoms. That with no reservoir has each cell at the potentials that favour it least, of those that the two crystals allow with the difference between the two mixed elements held as given. A relaxation has settled once its forces are under 0.12 eV/Å and the next step promises under 0.03 eV, or once they are under 0.35 eV/Å and two steps have gained under 0.03 eV.", "check_against_measurements": {"summary": "The calculated electron barriers were compared with 84 published values, for cleanly laid metals and a few silicides on 16 semiconductors, and their difference between two semiconductors under one contact was 0.42 eV off (root mean square), or 0.38 eV without two partly finished cases. Diamond, SiC, GaN and ZnO were then set aside, as their barriers had been 0.6 to 1.2 eV off in separate checks of changing the contact, and on the other eleven it was 0.30 eV off, against 0.58 eV for predicting none, with barriers that were 0.16 eV too low on average, and nearly 0.4 eV on ZnS, ZnTe and CdTe. The difference between two contacts on one III–V crystal was worse than predicting none, and so was that between two nitrides or other such compounds on Si or Ge. On Ge, counting a later comparison, six of the seven contacts that were calculated under 0.35 eV measure 0.49 to 0.60. The ordered alloys, InAs, GaSb, AlSb, AlP, BP, BAs, BeTe, CdSe, the polar faces of CdS, compound contacts on any of these but Si and Ge, hole barriers, interface energies and the effect of changing the face are unchecked.", "properties": {"electron barrier": {"bar": "missed, with an error in a change of 0.42 eV, against a bar of 0.40 and 1.50 for predicting no change, once two partly finished cases are counted", "least_change_taken_as_resolved": "0.45 eV"}}, "failed": {"a barrier's change between two contacts on one III–V crystal": "an error in a change of 0.22 eV, against a bar of 0.40 and 0.17 for predicting no change", "a barrier's change between two nitrides or other such compounds on Si or Ge": "an error in a change of 0.36 eV, against a bar of 0.40 and 0.26 for predicting no change"}}, "known_limit": "Where our DFT code holds a lanthanide's 4f shell in the core, it uses pslibrary's PAW files with an added f projector. That projector was set by agreement with VASP, so a repeat in VASP isn't wholly independent.", "notes": ["arsenic's chemical potential is against its layers as r²SCAN relaxed them, which lie much further apart than in grey arsenic", "the 4f electrons of Gd are held in the core, as for a trivalent atom", "every interface is clean and at 0 K; the search lets the outer 3 to 4 Å of each crystal mix, which for a reactive metal can take up most or all of the contact, as that may be only 11 Å thick", "the search is short and can miss the lowest arrangement, and the barriers have no image lowering or band bending", "the k-mesh is shifted to leave out the zone's centre, so states at a band's very edge aren't sampled; a negative barrier means that the Fermi level lies in the band, and its size is rough", "VASP supplied the band edges' small steps from the k-mesh to the true extrema, and the spin–orbit shift", "the learned potential was given Y in place of Gd", "the two mixed elements' chemical potentials differ as the energies of formation of InAs and AlAs do, or as nearly as the contact allows", "InAlAs₂ is an ordered crystal, which stands for the alloy with equal parts"], "caution": "Some of these results are doubtful; see the notes after them.", "electron_barrier_eV": 0.51, "hole_barrier_eV": 0.85, "hse06_band_gap_eV": 1.36, "interface_energy_J_per_m2": 0.06, "interface_energy_with_no_reservoir_J_per_m2": 0.71, "values_are": "means over the cells", "cells_without_a_result": 0, "barrier_standard_error_eV": 0.1, "barrier_standard_error_is": "from the difference between a cell's two interfaces", "chemical_potentials_against_the_elements_eV": {"In": -0.37, "Al": -0.85, "As": -0.37, "Gd": -0.91, "Si": -0.91}, "cells": [{"contact_face": "(010)", "contact_strains_percent": [3.8, 2.5], "area_angstrom2": 49.0, "formula": "Al11As23Gd17In11Si12", "electron_barrier_eV": 0.47, "hole_barrier_eV": 0.89, "interface_energy_J_per_m2": -0.07, "rough_electron_barriers_at_the_semiconductors_upper_and_lower_faces_from_the_field_in_its_middle_eV": [0.42, 0.52], "k_mesh": [4, 4, 1], "largest_force_eV_per_angstrom": 0.065, "relaxation_settled": true, "thickest_mixed_layer_angstrom": 2.1, "contact_atoms": 29, "contact_atoms_over_3.6_angstrom_from_the_semiconductors": 17, "structure_from_the_learned_potential": {"lattice_angstrom": [[0.0, 5.901, 0.0], [-8.311, 0.0, 0.0], [-1.35, 0.118, 37.215]], "species": ["Si", "Gd", "Gd", "Si", "Gd", "As", "Gd", "Al", "As", "As", "Gd", "In", "In", "Al", "As", "Al", "As", "As", "As", "In", "In", "Al", "As", "Al", "As", "As", "As", "In", "In", "Al", "As", "Al", "As", "As", "As", "In", "In", "Al", "As", "Al", "As", "As", "As", "In", "In", "Al", "Al", "As", "As", "As", "As", "Gd", "Gd", "In", "Gd", "Si", "Si", "Gd", "Si", "Si", "Gd", "Gd", "Si", "Gd", "Gd", "Si", "Gd", "Si", "Si", "Gd", "Si", "Gd", "Gd", "Si"], "cartesian_positions_angstrom": [[-0.152, 4.221, -13.953], [-3.199, 2.725, -13.877], [-7.352, 1.168, -13.86], [-4.281, 5.601, -13.835], [-1.814, 5.786, -11.978], [-1.009, 2.91, -11.969], [-6.025, 4.064, -11.92], [-4.888, 1.134, -11.736], [-7.356, 0.488, -11.045], [-3.785, 5.488, -9.904], [-2.993, 2.732, -9.901], [-8.19, 4.373, -9.405], [-6.21, 2.366, -9.408], [-4.06, 5.942, -7.306], [-2.089, 1.554, -7.412], [-0.16, 5.929, -7.19], [-6.258, 1.17, -7.15], [-4.156, 4.554, -5.194], [0.0, 4.554, -5.194], [-6.233, 2.951, -5.194], [-2.078, 2.951, -5.194], [-4.156, 0.0, -3.117], [-6.233, 1.348, -3.117], [0.0, 0.0, -3.117], [-2.078, 1.348, -3.117], [-4.156, 4.554, -1.039], [0.0, 4.554, -1.039], [-6.233, 2.951, -1.039], [-2.078, 2.951, -1.039], [-4.156, 0.0, 1.039], [-6.233, 1.348, 1.039], [0.0, 0.0, 1.039], [-2.078, 1.348, 1.039], [-4.156, 4.554, 3.117], [0.0, 4.554, 3.117], [-6.233, 2.951, 3.117], [-2.078, 2.951, 3.117], [-4.156, 0.0, 5.194], [-6.233, 1.348, 5.194], [0.0, 0.0, 5.194], [-2.078, 1.348, 5.194], [-0.02, 4.476, 7.164], [-4.143, 4.494, 7.246], [-6.236, 2.914, 7.32], [-2.082, 2.852, 7.373], [-8.234, 5.803, 9.168], [-4.185, 5.88, 9.248], [-6.243, 1.429, 9.499], [-2.083, 1.347, 9.578], [-7.722, 4.309, 11.062], [-4.413, 4.955, 11.526], [-4.431, 2.153, 11.748], [-0.136, 1.455, 11.866], [-1.822, 4.471, 11.949], [-7.446, 4.308, 13.912], [-2.154, 2.63, 13.924], [-6.319, 1.384, 13.947], [-3.397, 5.776, 14.139], [-1.536, 4.213, 15.808], [-5.723, 5.76, 15.845], [-0.334, 1.26, 15.811], [-4.513, 2.823, 15.835], [-6.339, 1.328, 17.749], [-7.5, 4.199, 17.715], [-3.335, 5.781, 17.72], [-2.162, 2.754, 17.727], [-0.368, 1.236, 19.616], [-5.688, 5.726, 19.591], [-1.524, 4.263, 19.594], [-4.524, 2.847, 19.59], [-6.324, 1.298, 21.494], [-7.458, 4.195, 21.494], [-3.344, 5.819, 21.468], [-2.186, 2.8, 21.469]]}, "structure_relaxed_in_r2scan": {"lattice_angstrom": [[0.0, 5.901, 0.0], [-8.311, 0.0, 0.0], [-1.373, 0.112, 37.263]], "species": ["Si", "Gd", "Gd", "Si", "Gd", "As", "Gd", "Al", "As", "As", "Gd", "In", "In", "Al", "As", "Al", "As", "As", "As", "In", "In", "Al", "As", "Al", "As", "As", "As", "In", "In", "Al", "As", "Al", "As", "As", "As", "In", "In", "Al", "As", "Al", "As", "As", "As", "In", "In", "Al", "Al", "As", "As", "As", "As", "Gd", "Gd", "In", "Gd", "Si", "Si", "Gd", "Si", "Si", "Gd", "Gd", "Si", "Gd", "Gd", "Si", "Gd", "Si", "Si", "Gd", "Si", "Gd", "Gd", "Si"], "cartesian_positions_angstrom": [[-0.132, 4.279, -13.991], [-3.146, 2.751, -13.847], [-7.321, 1.209, -13.839], [-4.285, 5.608, -13.836], [-1.817, 5.838, -11.965], [-0.961, 2.977, -11.928], [-6.009, 4.077, -11.9], [-4.842, 1.167, -11.752], [-7.353, 0.518, -11.026], [-3.806, 5.523, -9.888], [-2.994, 2.744, -9.869], [-8.174, 4.376, -9.448], [-6.176, 2.389, -9.381], [-4.085, 5.968, -7.319], [-2.1, 1.535, -7.379], [-0.197, 5.902, -7.217], [-6.292, 1.158, -7.135], [-4.156, 4.554, -5.194], [0.0, 4.554, -5.194], [-6.233, 2.951, -5.194], [-2.078, 2.951, -5.194], [-4.156, 0.0, -3.117], [-6.233, 1.348, -3.117], [0.0, 0.0, -3.117], [-2.078, 1.348, -3.117], [-4.156, 4.554, -1.039], [0.0, 4.554, -1.039], [-6.233, 2.951, -1.039], [-2.078, 2.951, -1.039], [-4.156, 0.0, 1.039], [-6.233, 1.348, 1.039], [0.0, 0.0, 1.039], [-2.078, 1.348, 1.039], [-4.156, 4.554, 3.117], [0.0, 4.554, 3.117], [-6.233, 2.951, 3.117], [-2.078, 2.951, 3.117], [-4.156, 0.0, 5.194], [-6.233, 1.348, 5.194], [0.0, 0.0, 5.194], [-2.078, 1.348, 5.194], [-0.045, 4.466, 7.149], [-4.16, 4.484, 7.228], [-6.256, 2.912, 7.327], [-2.103, 2.845, 7.38], [-8.238, 5.775, 9.158], [-4.228, 5.848, 9.242], [-6.27, 1.417, 9.482], [-2.116, 1.328, 9.56], [-7.699, 4.282, 11.005], [-4.379, 4.933, 11.524], [-4.285, 2.117, 11.677], [-0.094, 1.472, 11.846], [-1.75, 4.52, 12.013], [-7.406, 4.298, 13.895], [-2.11, 2.642, 13.928], [-6.271, 1.38, 13.942], [-3.436, 5.8, 14.124], [-1.547, 4.218, 15.83], [-5.734, 5.777, 15.871], [-0.32, 1.262, 15.824], [-4.503, 2.856, 15.862], [-6.328, 1.381, 17.782], [-7.51, 4.214, 17.726], [-3.326, 5.807, 17.753], [-2.134, 2.755, 17.744], [-0.371, 1.221, 19.666], [-5.723, 5.736, 19.607], [-1.555, 4.251, 19.617], [-4.512, 2.862, 19.614], [-6.286, 1.3, 21.546], [-7.45, 4.204, 21.526], [-3.349, 5.839, 21.483], [-2.174, 2.792, 21.508]]}}, {"contact_face": "(101)", "contact_strains_percent": [3.4, -6.5], "area_angstrom2": 73.6, "formula": "Al18As42Gd29In20Si24", "electron_barrier_eV": 0.5, "hole_barrier_eV": 0.86, "interface_energy_J_per_m2": 0.06, "rough_electron_barriers_at_the_semiconductors_upper_and_lower_faces_from_the_field_in_its_middle_eV": [0.77, 0.23], "k_mesh": [4, 4, 1], "largest_force_eV_per_angstrom": 0.069, "relaxation_settled": true, "thickest_mixed_layer_angstrom": 2.1, "contact_atoms": 53, "contact_atoms_over_3.6_angstrom_from_the_semiconductors": 37, "structure_from_the_learned_potential": {"lattice_angstrom": [[4.156, 5.901, 0.0], [-8.311, 5.901, 0.0], [2.766, -1.533, 44.004]], "species": ["Si", "Si", "Si", "Si", "Si", "Si", "Gd", "Gd", "Gd", "Gd", "Gd", "Gd", "As", "As", "In", "As", "In", "Gd", "Al", "As", "As", "As", "Al", "Al", "As", "As", "In", "As", "In", "In", "Al", "Al", "Al", "As", "As", "As", "As", "As", "As", "In", "In", "In", "Al", "As", "Al", "As", "Al", "As", "As", "As", "As", "In", "In", "In", "Al", "As", "Al", "As", "Al", "As", "As", "As", "As", "In", "In", "In", "Al", "As", "Al", "As", "Al", "As", "As", "As", "As", "In", "In", "In", "Al", "Al", "As", "As", "As", "Al", "As", "In", "In", "As", "In", "As", "Gd", "As", "As", "As", "Gd", "Gd", "Gd", "Gd", "Gd", "Si", "Si", "Si", "Si", "Si", "Si", "Si", "Si", "Gd", "Gd", "Gd", "Gd", "Gd", "Gd", "Gd", "Gd", "Si", "Si", "Si", "Si", "Si", "Si", "Si", "Si", "Gd", "Gd", "Gd", "Gd", "Gd", "Gd", "Gd", "Gd", "Si", "Si"], "cartesian_positions_angstrom": [[2.276, 4.441, -18.153], [0.174, 1.429, -18.148], [0.071, 3.72, -17.377], [2.143, 6.753, -17.342], [-2.595, 7.84, -17.34], [-4.721, 4.907, -17.106], [-5.545, 7.748, -16.871], [-3.467, 10.65, -16.662], [-0.07, 8.227, -15.933], [-2.146, 5.28, -15.798], [1.459, 5.009, -15.214], [-0.555, 2.022, -15.004], [-2.936, 7.965, -14.994], [-4.38, 11.05, -13.821], [-5.694, 8.347, -13.808], [-0.558, 4.554, -13.417], [-3.032, 3.477, -13.191], [-1.972, 9.868, -12.968], [4.05, 6.118, -11.529], [-6.06, 7.061, -11.53], [1.918, 7.384, -11.519], [-2.099, 7.413, -11.531], [-0.113, 5.926, -11.402], [-3.885, 5.697, -11.364], [-4.162, 10.521, -9.494], [-0.001, 4.505, -9.38], [-6.188, 8.823, -9.432], [-4.13, 4.546, -9.219], [-2.084, 8.865, -9.327], [-2.092, 2.913, -9.303], [-4.153, 11.785, -7.298], [0.008, 5.864, -7.285], [-4.16, 5.938, -7.212], [-6.241, 7.266, -7.312], [-2.069, 7.25, -7.279], [2.084, 7.205, -7.256], [-4.156, 4.554, -5.194], [-4.156, 10.455, -5.194], [0.0, 4.554, -5.194], [-2.078, 8.852, -5.194], [2.078, 2.951, -5.194], [-2.078, 2.951, -5.194], [-4.156, 5.901, -3.117], [-2.078, 7.249, -3.117], [4.156, 5.901, -3.117], [-6.233, 7.249, -3.117], [0.0, 5.901, -3.117], [2.078, 7.249, -3.117], [-4.156, 4.554, -1.039], [-4.156, 10.455, -1.039], [0.0, 4.554, -1.039], [-2.078, 8.852, -1.039], [2.078, 2.951, -1.039], [-2.078, 2.951, -1.039], [-4.156, 5.901, 1.039], [-2.078, 7.249, 1.039], [4.156, 5.901, 1.039], [-6.233, 7.249, 1.039], [0.0, 5.901, 1.039], [2.078, 7.249, 1.039], [-4.156, 4.554, 3.117], [-4.156, 10.455, 3.117], [0.0, 4.554, 3.117], [-2.078, 8.852, 3.117], [-6.233, 8.852, 3.117], [-2.078, 2.951, 3.117], [-4.156, 5.901, 5.194], [-2.078, 7.249, 5.194], [4.156, 5.901, 5.194], [-6.233, 7.249, 5.194], [0.0, 5.901, 5.194], [2.078, 7.249, 5.194], [-4.142, 4.499, 7.175], [-0.025, 4.569, 7.276], [-4.151, 10.468, 7.339], [-6.253, 8.891, 7.249], [-2.092, 8.841, 7.303], [-2.055, 2.904, 7.298], [-4.175, 5.919, 9.147], [-0.029, 5.893, 9.367], [-6.245, 7.245, 9.301], [-2.112, 7.249, 9.41], [2.088, 7.181, 9.391], [-4.135, 11.748, 9.496], [-4.261, 4.531, 11.063], [-2.139, 3.071, 11.284], [-6.163, 8.863, 11.321], [0.022, 4.595, 11.445], [-2.067, 8.648, 11.667], [-4.194, 10.617, 11.793], [-5.061, 5.042, 13.61], [-2.706, 2.23, 13.729], [-6.307, 7.58, 13.692], [-2.496, 6.107, 14.175], [0.388, 3.872, 14.152], [3.499, 6.395, 14.165], [-3.789, 8.746, 14.43], [-0.317, 6.841, 15.818], [-2.486, 3.765, 16.039], [-1.339, 9.584, 16.171], [-3.407, 6.578, 16.326], [2.247, 4.846, 16.316], [0.06, 1.975, 16.563], [0.083, 4.249, 17.263], [2.154, 7.067, 17.35], [-4.725, 5.283, 17.749], [-2.605, 8.3, 17.69], [-5.587, 8.152, 17.722], [-3.515, 11.131, 17.711], [-2.023, 5.662, 18.907], [0.065, 8.574, 18.919], [-0.482, 2.362, 19.515], [1.616, 5.278, 19.526], [-5.26, 5.739, 20.571], [-3.185, 8.69, 20.536], [-6.123, 8.564, 20.708], [-4.046, 11.523, 20.72], [-2.598, 3.851, 21.144], [-0.518, 6.794, 21.143], [-2.696, 6.133, 21.938], [-0.622, 9.077, 21.936], [0.868, 1.396, 22.29], [2.94, 4.341, 22.289], [-0.022, 4.234, 22.486], [2.054, 7.184, 22.483], [-4.791, 7.628, 23.583], [-2.729, 10.586, 23.559], [-3.31, 4.341, 24.178], [-1.205, 7.289, 24.185], [0.312, 1.794, 25.202], [2.371, 4.742, 25.233], [-0.628, 4.585, 25.318], [1.528, 7.63, 25.313]]}, "structure_relaxed_in_r2scan": {"lattice_angstrom": [[4.156, 5.901, 0.0], [-8.311, 5.901, 0.0], [2.793, -1.528, 44.116]], "species": ["Si", "Si", "Si", "Si", "Si", "Si", "Gd", "Gd", "Gd", "Gd", "Gd", "Gd", "As", "As", "In", "As", "In", "Gd", "Al", "As", "As", "As", "Al", "Al", "As", "As", "In", "As", "In", "In", "Al", "Al", "Al", "As", "As", "As", "As", "As", "As", "In", "In", "In", "Al", "As", "Al", "As", "Al", "As", "As", "As", "As", "In", "In", "In", "Al", "As", "Al", "As", "Al", "As", "As", "As", "As", "In", "In", "In", "Al", "As", "Al", "As", "Al", "As", "As", "As", "As", "In", "In", "In", "Al", "Al", "As", "As", "As", "Al", "As", "In", "In", "As", "In", "As", "Gd", "As", "As", "As", "Gd", "Gd", "Gd", "Gd", "Gd", "Si", "Si", "Si", "Si", "Si", "Si", "Si", "Si", "Gd", "Gd", "Gd", "Gd", "Gd", "Gd", "Gd", "Gd", "Si", "Si", "Si", "Si", "Si", "Si", "Si", "Si", "Gd", "Gd", "Gd", "Gd", "Gd", "Gd", "Gd", "Gd", "Si", "Si"], "cartesian_positions_angstrom": [[2.266, 4.416, -18.179], [0.183, 1.404, -18.171], [0.086, 3.675, -17.377], [2.166, 6.719, -17.348], [-2.595, 7.814, -17.361], [-4.723, 4.865, -17.139], [-5.52, 7.69, -16.863], [-3.459, 10.609, -16.689], [-0.101, 8.215, -15.892], [-2.179, 5.283, -15.834], [1.433, 5.009, -15.207], [-0.533, 2.009, -14.99], [-3.006, 7.982, -15.001], [-4.392, 11.022, -13.778], [-5.671, 8.373, -13.83], [-0.563, 4.575, -13.375], [-3.038, 3.517, -13.168], [-1.975, 9.855, -12.943], [4.06, 6.136, -11.523], [-6.076, 7.106, -11.526], [1.934, 7.401, -11.507], [-2.083, 7.393, -11.508], [-0.092, 5.949, -11.386], [-3.912, 5.741, -11.354], [-4.161, 10.529, -9.48], [0.003, 4.518, -9.367], [-6.191, 8.839, -9.439], [-4.142, 4.542, -9.222], [-2.09, 8.857, -9.33], [-2.095, 2.923, -9.306], [-4.152, 11.792, -7.302], [0.008, 5.871, -7.284], [-4.162, 5.932, -7.222], [-6.237, 7.275, -7.314], [-2.072, 7.251, -7.269], [2.082, 7.219, -7.251], [-4.156, 4.554, -5.194], [-4.156, 10.455, -5.194], [0.0, 4.554, -5.194], [-2.078, 8.852, -5.194], [2.078, 2.951, -5.194], [-2.078, 2.951, -5.194], [-4.156, 5.901, -3.117], [-2.078, 7.249, -3.117], [4.156, 5.901, -3.117], [-6.233, 7.249, -3.117], [0.0, 5.901, -3.117], [2.078, 7.249, -3.117], [-4.156, 4.554, -1.039], [-4.156, 10.455, -1.039], [0.0, 4.554, -1.039], [-2.078, 8.852, -1.039], [2.078, 2.951, -1.039], [-2.078, 2.951, -1.039], [-4.156, 5.901, 1.039], [-2.078, 7.249, 1.039], [4.156, 5.901, 1.039], [-6.233, 7.249, 1.039], [0.0, 5.901, 1.039], [2.078, 7.249, 1.039], [-4.156, 4.554, 3.117], [-4.156, 10.455, 3.117], [0.0, 4.554, 3.117], [-2.078, 8.852, 3.117], [-6.233, 8.852, 3.117], [-2.078, 2.951, 3.117], [-4.156, 5.901, 5.194], [-2.078, 7.249, 5.194], [4.156, 5.901, 5.194], [-6.233, 7.249, 5.194], [0.0, 5.901, 5.194], [2.078, 7.249, 5.194], [-4.138, 4.505, 7.166], [-0.018, 4.559, 7.253], [-4.14, 10.474, 7.325], [-6.24, 8.893, 7.247], [-2.081, 8.849, 7.297], [-2.058, 2.908, 7.301], [-4.161, 5.935, 9.141], [-0.015, 5.896, 9.331], [-6.227, 7.266, 9.292], [-2.091, 7.252, 9.374], [2.104, 7.178, 9.367], [-4.113, 11.766, 9.489], [-4.238, 4.511, 11.021], [-2.107, 3.078, 11.254], [-6.143, 8.915, 11.305], [0.026, 4.64, 11.416], [-2.025, 8.61, 11.645], [-4.118, 10.633, 11.742], [-5.098, 5.016, 13.575], [-2.723, 2.192, 13.676], [-6.317, 7.587, 13.623], [-2.543, 6.078, 14.142], [0.355, 3.874, 14.125], [3.509, 6.376, 14.153], [-3.759, 8.702, 14.335], [-0.348, 6.872, 15.782], [-2.5, 3.756, 16.013], [-1.414, 9.624, 16.156], [-3.421, 6.56, 16.321], [2.184, 4.895, 16.339], [0.023, 1.979, 16.564], [0.066, 4.246, 17.288], [2.111, 7.1, 17.385], [-4.756, 5.282, 17.771], [-2.61, 8.298, 17.693], [-5.609, 8.15, 17.709], [-3.533, 11.131, 17.778], [-2.04, 5.668, 18.918], [0.047, 8.577, 18.958], [-0.469, 2.342, 19.537], [1.618, 5.27, 19.562], [-5.254, 5.73, 20.6], [-3.19, 8.679, 20.564], [-6.126, 8.559, 20.75], [-4.049, 11.518, 20.772], [-2.604, 3.852, 21.197], [-0.524, 6.785, 21.198], [-2.695, 6.126, 21.991], [-0.622, 9.064, 21.982], [0.88, 1.385, 22.333], [2.946, 4.327, 22.337], [-0.024, 4.222, 22.532], [2.067, 7.176, 22.526], [-4.802, 7.625, 23.65], [-2.728, 10.588, 23.628], [-3.287, 4.312, 24.252], [-1.19, 7.269, 24.273], [0.314, 1.772, 25.298], [2.392, 4.725, 25.345], [-0.61, 4.563, 25.39], [1.548, 7.608, 25.376]]}}, {"contact_face": "(001)", "contact_strains_percent": [3.8, 1.9], "area_angstrom2": 98.1, "formula": "Al21As49Gd37In24Si32", "electron_barrier_eV": 0.56, "hole_barrier_eV": 0.8, "interface_energy_J_per_m2": 0.19, "rough_electron_barriers_at_the_semiconductors_upper_and_lower_faces_from_the_field_in_its_middle_eV": [0.47, 0.65], "k_mesh": [4, 2, 1], "largest_force_eV_per_angstrom": 0.039, "relaxation_settled": true, "thickest_mixed_layer_angstrom": 2.6, "contact_atoms": 69, "contact_atoms_over_3.6_angstrom_from_the_semiconductors": 45, "structure_from_the_learned_potential": {"lattice_angstrom": [[8.311, 0.0, 0.0], [0.0, 11.803, 0.0], [0.353, 0.198, 41.076]], "species": ["Si", "Si", "Si", "Gd", "Gd", "Gd", "Si", "Si", "Si", "Gd", "Gd", "Si", "Si", "Gd", "Gd", "Gd", "Gd", "As", "As", "As", "As", "Al", "In", "As", "As", "As", "As", "In", "In", "In", "Al", "Al", "Al", "Al", "As", "As", "As", "As", "As", "As", "As", "As", "In", "In", "In", "In", "Al", "As", "Al", "As", "Al", "As", "Al", "As", "As", "As", "As", "As", "In", "In", "In", "In", "Al", "As", "Al", "As", "Al", "As", "Al", "As", "As", "As", "As", "As", "In", "In", "In", "In", "Al", "As", "Al", "As", "Al", "As", "Al", "As", "As", "As", "As", "As", "In", "In", "In", "In", "Al", "Al", "Al", "Al", "As", "As", "As", "As", "As", "Gd", "As", "Gd", "As", "As", "In", "In", "Gd", "In", "In", "Gd", "As", "Gd", "Gd", "Gd", "Si", "Si", "Si", "Gd", "Gd", "Gd", "Si", "Si", "Si", "Si", "Si", "Si", "Gd", "Gd", "Gd", "Gd", "Gd", "Gd", "Si", "Si", "Si", "Si", "Si", "Si", "Gd", "Gd", "Gd", "Gd", "Gd", "Gd", "Si", "Si", "Si", "Si", "Si", "Si", "Gd", "Gd", "Gd", "Gd", "Gd", "Gd", "Si", "Si", "Si"], "cartesian_positions_angstrom": [[5.256, 9.804, -15.296], [5.326, 2.002, -15.307], [5.329, 5.877, -15.231], [3.054, 3.935, -15.22], [3.038, 11.792, -15.242], [2.979, 7.872, -15.05], [5.973, 11.774, -14.155], [5.942, 7.901, -13.985], [6.024, 3.922, -13.88], [-0.031, 1.856, -13.707], [8.276, 5.909, -13.594], [1.954, 3.914, -12.611], [2.145, 11.836, -12.621], [0.081, 9.852, -12.292], [4.33, 1.963, -12.338], [4.378, 5.79, -12.265], [4.346, 9.92, -12.166], [2.141, 7.715, -12.068], [6.498, 11.919, -11.901], [6.538, 7.594, -11.686], [1.508, 1.925, -11.314], [1.716, 5.526, -10.696], [6.2, 2.808, -9.882], [3.916, 4.792, -9.52], [0.075, 10.534, -9.438], [4.177, 10.541, -9.393], [8.22, 4.654, -9.287], [2.118, 8.925, -9.263], [6.294, 8.993, -9.166], [1.978, 3.003, -8.955], [8.275, 11.797, -7.281], [4.113, 5.889, -7.288], [4.293, 11.807, -7.258], [8.272, 5.918, -7.215], [6.284, 1.471, -7.418], [6.191, 7.227, -7.275], [2.051, 7.233, -7.285], [2.127, 1.215, -7.154], [8.311, 10.455, -5.194], [8.311, 4.554, -5.194], [4.156, 10.455, -5.194], [4.156, 4.554, -5.194], [6.233, 8.852, -5.194], [6.233, 2.951, -5.194], [2.078, 8.852, -5.194], [2.078, 2.951, -5.194], [8.311, 0.0, -3.117], [6.233, 7.249, -3.117], [8.311, 5.901, -3.117], [6.233, 1.348, -3.117], [4.156, 0.0, -3.117], [2.078, 7.249, -3.117], [4.156, 5.901, -3.117], [2.078, 1.348, -3.117], [8.311, 10.455, -1.039], [8.311, 4.554, -1.039], [4.156, 10.455, -1.039], [4.156, 4.554, -1.039], [6.233, 8.852, -1.039], [6.233, 2.951, -1.039], [2.078, 8.852, -1.039], [2.078, 2.951, -1.039], [8.311, 0.0, 1.039], [6.233, 7.249, 1.039], [8.311, 5.901, 1.039], [6.233, 1.348, 1.039], [4.156, 0.0, 1.039], [2.078, 7.249, 1.039], [4.156, 5.901, 1.039], [2.078, 1.348, 1.039], [8.311, 10.455, 3.117], [8.311, 4.554, 3.117], [4.156, 10.455, 3.117], [4.156, 4.554, 3.117], [6.233, 8.852, 3.117], [6.233, 2.951, 3.117], [2.078, 8.852, 3.117], [2.078, 2.951, 3.117], [8.311, 0.0, 5.194], [6.233, 7.249, 5.194], [8.311, 5.901, 5.194], [6.233, 1.348, 5.194], [4.156, 0.0, 5.194], [2.078, 7.249, 5.194], [4.156, 5.901, 5.194], [2.078, 1.348, 5.194], [0.01, 4.366, 7.014], [0.03, 10.475, 7.268], [4.069, 10.466, 7.297], [4.206, 4.526, 7.339], [6.2, 8.953, 7.239], [2.146, 2.868, 7.313], [2.068, 8.759, 7.369], [6.214, 2.83, 7.413], [-0.026, 5.957, 8.782], [8.26, 11.842, 9.327], [4.029, 11.846, 9.339], [4.469, 5.879, 9.417], [6.352, 7.446, 9.365], [2.148, 7.087, 9.532], [6.138, 1.327, 9.647], [2.008, 1.528, 9.611], [7.672, 4.605, 10.621], [2.055, 4.296, 10.866], [8.057, 10.11, 11.096], [0.115, 7.386, 11.564], [4.036, 10.958, 11.702], [4.662, 4.704, 11.761], [4.341, 2.053, 11.895], [5.533, 8.763, 12.064], [6.878, 11.982, 12.857], [1.39, 1.849, 13.067], [1.584, 10.421, 12.959], [7.292, 4.148, 13.166], [1.543, 5.949, 13.476], [3.473, 4.143, 14.454], [3.422, 8.001, 14.532], [3.606, 11.974, 14.61], [5.776, 6.15, 14.737], [5.74, 2.153, 14.737], [5.816, 9.98, 14.762], [0.382, 10.03, 15.911], [0.329, 2.121, 15.975], [0.319, 6.113, 15.973], [6.356, 11.968, 16.094], [6.335, 4.162, 16.114], [6.368, 8.065, 16.155], [2.201, 11.982, 17.362], [2.194, 4.127, 17.36], [2.212, 8.06, 17.322], [4.51, 2.164, 17.474], [4.508, 6.098, 17.49], [4.507, 10.01, 17.47], [7.55, 11.988, 18.784], [7.544, 4.117, 18.804], [7.557, 8.064, 18.817], [1.571, 2.156, 18.814], [1.563, 6.095, 18.83], [1.568, 10.024, 18.808], [5.716, 2.16, 20.209], [5.717, 6.097, 20.23], [5.72, 10.021, 20.215], [3.377, 11.989, 20.265], [3.366, 4.128, 20.284], [3.364, 8.052, 20.286], [0.383, 2.165, 21.594], [0.381, 6.096, 21.626], [0.383, 10.01, 21.595], [6.353, 11.992, 21.652], [6.349, 4.13, 21.672], [6.359, 8.051, 21.691], [2.189, 11.992, 23.01], [2.177, 4.136, 23.055], [2.199, 8.042, 23.082], [4.524, 2.155, 23.062], [4.534, 6.113, 23.114], [4.53, 10.005, 23.088], [7.582, 11.953, 24.375], [7.554, 4.142, 24.416], [7.589, 8.082, 24.477], [1.537, 2.147, 24.498], [1.528, 6.127, 24.607], [1.598, 10.016, 24.424]]}, "structure_relaxed_in_r2scan": {"lattice_angstrom": [[8.311, 0.0, 0.0], [0.0, 11.803, 0.0], [0.407, 0.254, 41.139]], "species": ["Si", "Si", "Si", "Gd", "Gd", "Gd", "Si", "Si", "Si", "Gd", "Gd", "Si", "Si", "Gd", "Gd", "Gd", "Gd", "As", "As", "As", "As", "Al", "In", "As", "As", "As", "As", "In", "In", "In", "Al", "Al", "Al", "Al", "As", "As", "As", "As", "As", "As", "As", "As", "In", "In", "In", "In", "Al", "As", "Al", "As", "Al", "As", "Al", "As", "As", "As", "As", "As", "In", "In", "In", "In", "Al", "As", "Al", "As", "Al", "As", "Al", "As", "As", "As", "As", "As", "In", "In", "In", "In", "Al", "As", "Al", "As", "Al", "As", "Al", "As", "As", "As", "As", "As", "In", "In", "In", "In", "Al", "Al", "Al", "Al", "As", "As", "As", "As", "As", "Gd", "As", "Gd", "As", "As", "In", "In", "Gd", "In", "In", "Gd", "As", "Gd", "Gd", "Gd", "Si", "Si", "Si", "Gd", "Gd", "Gd", "Si", "Si", "Si", "Si", "Si", "Si", "Gd", "Gd", "Gd", "Gd", "Gd", "Gd", "Si", "Si", "Si", "Si", "Si", "Si", "Gd", "Gd", "Gd", "Gd", "Gd", "Gd", "Si", "Si", "Si", "Si", "Si", "Si", "Gd", "Gd", "Gd", "Gd", "Gd", "Gd", "Si", "Si", "Si"], "cartesian_positions_angstrom": [[5.248, 9.744, -15.296], [5.324, 1.931, -15.316], [5.322, 5.799, -15.251], [3.044, 3.89, -15.223], [3.022, 11.74, -15.215], [2.965, 7.757, -15.034], [5.904, 11.719, -14.127], [5.882, 7.815, -13.984], [5.995, 3.873, -13.848], [-0.061, 1.833, -13.649], [8.273, 5.837, -13.56], [1.985, 3.844, -12.616], [2.113, 11.766, -12.603], [-0.001, 9.755, -13.101], [4.359, 1.885, -12.265], [4.393, 5.79, -12.23], [4.362, 9.824, -12.127], [2.106, 7.71, -12.058], [6.599, 11.765, -11.912], [6.615, 7.657, -11.705], [1.532, 1.838, -11.272], [1.735, 5.498, -10.72], [6.265, 2.778, -9.889], [3.94, 4.794, -9.484], [0.043, 10.616, -9.48], [4.158, 10.557, -9.382], [8.248, 4.649, -9.295], [2.048, 8.985, -9.348], [6.315, 9.039, -9.196], [2.025, 3.014, -8.94], [8.268, 11.771, -7.301], [4.104, 5.928, -7.286], [4.284, 11.815, -7.261], [8.297, 5.934, -7.229], [6.283, 1.472, -7.4], [6.202, 7.246, -7.294], [2.05, 7.289, -7.313], [2.114, 1.216, -7.143], [8.311, 10.455, -5.194], [8.311, 4.554, -5.194], [4.156, 10.455, -5.194], [4.156, 4.554, -5.194], [6.233, 8.852, -5.194], [6.233, 2.951, -5.194], [2.078, 8.852, -5.194], [2.078, 2.951, -5.194], [8.311, 0.0, -3.117], [6.233, 7.249, -3.117], [8.311, 5.901, -3.117], [6.233, 1.348, -3.117], [4.156, 0.0, -3.117], [2.078, 7.249, -3.117], [4.156, 5.901, -3.117], [2.078, 1.348, -3.117], [8.311, 10.455, -1.039], [8.311, 4.554, -1.039], [4.156, 10.455, -1.039], [4.156, 4.554, -1.039], [6.233, 8.852, -1.039], [6.233, 2.951, -1.039], [2.078, 8.852, -1.039], [2.078, 2.951, -1.039], [8.311, 0.0, 1.039], [6.233, 7.249, 1.039], [8.311, 5.901, 1.039], [6.233, 1.348, 1.039], [4.156, 0.0, 1.039], [2.078, 7.249, 1.039], [4.156, 5.901, 1.039], [2.078, 1.348, 1.039], [8.311, 10.455, 3.117], [8.311, 4.554, 3.117], [4.156, 10.455, 3.117], [4.156, 4.554, 3.117], [6.233, 8.852, 3.117], [6.233, 2.951, 3.117], [2.078, 8.852, 3.117], [2.078, 2.951, 3.117], [8.311, 0.0, 5.194], [6.233, 7.249, 5.194], [8.311, 5.901, 5.194], [6.233, 1.348, 5.194], [4.156, 0.0, 5.194], [2.078, 7.249, 5.194], [4.156, 5.901, 5.194], [2.078, 1.348, 5.194], [0.016, 4.376, 7.018], [0.03, 10.465, 7.255], [4.06, 10.456, 7.284], [4.213, 4.539, 7.312], [6.198, 8.958, 7.238], [2.161, 2.89, 7.298], [2.059, 8.748, 7.378], [6.219, 2.841, 7.425], [-0.028, 5.967, 8.802], [8.248, 11.854, 9.309], [4.038, 11.862, 9.313], [4.437, 5.861, 9.406], [6.317, 7.441, 9.36], [2.137, 7.111, 9.547], [6.14, 1.347, 9.642], [2.008, 1.509, 9.553], [7.613, 4.547, 10.577], [2.029, 4.257, 10.834], [8.102, 10.077, 10.999], [0.043, 7.362, 11.623], [4.021, 10.95, 11.641], [4.654, 4.703, 11.712], [4.263, 2.053, 11.954], [5.482, 8.767, 11.97], [6.839, 11.961, 12.767], [1.361, 1.861, 13.119], [1.575, 10.403, 12.903], [7.324, 4.134, 13.18], [1.512, 5.871, 13.465], [3.518, 4.115, 14.454], [3.455, 7.946, 14.487], [3.622, 11.965, 14.585], [5.816, 6.121, 14.762], [5.785, 2.109, 14.75], [5.883, 9.983, 14.722], [0.395, 10.017, 15.893], [0.319, 2.114, 16.007], [0.324, 6.105, 15.996], [6.356, 11.952, 16.108], [6.306, 4.151, 16.137], [6.348, 8.057, 16.154], [2.184, 11.964, 17.375], [2.171, 4.124, 17.388], [2.198, 8.045, 17.338], [4.491, 2.149, 17.472], [4.511, 6.093, 17.514], [4.518, 9.995, 17.476], [7.558, 11.965, 18.801], [7.55, 4.11, 18.818], [7.559, 8.07, 18.834], [1.59, 2.146, 18.837], [1.577, 6.086, 18.876], [1.585, 10.014, 18.842], [5.735, 2.149, 20.224], [5.744, 6.091, 20.258], [5.745, 10.013, 20.244], [3.385, 11.98, 20.308], [3.384, 4.123, 20.323], [3.38, 8.048, 20.338], [0.373, 2.157, 21.622], [0.385, 6.097, 21.655], [0.389, 10.005, 21.645], [6.338, 11.985, 21.697], [6.332, 4.125, 21.718], [6.342, 8.05, 21.736], [2.172, 11.984, 23.078], [2.175, 4.12, 23.082], [2.198, 8.055, 23.139], [4.542, 2.145, 23.128], [4.544, 6.104, 23.175], [4.536, 10.014, 23.157], [7.584, 11.968, 24.431], [7.58, 4.139, 24.46], [7.601, 8.054, 24.509], [1.581, 2.151, 24.545], [1.581, 6.096, 24.624], [1.592, 10.005, 24.605]]}}], "notes_on_the_results": {"notes": ["in cells 2 and 3 the two interfaces together are rich in the semiconductor's anions, as the search could choose among a face's endings and add atoms; a real contact with fewer to draw on could have another barrier", "in all of its cells the two crystals have mixed, so the interface isn't abrupt: the barrier there is that of the mixed layer found, and not of the contact's own crystal and face, and the interface energy includes the heat of that reaction, as far as this thin cell and short search let it go", "the search could add or remove atoms at the chemical potentials given, as if from a reservoir, and the interface energy includes what that gained; had the two crystals been their only source, with pure elements left over or the alloy's proportions shifted, the same cells would give 0.71 J/m², or less if those elements reacted in turn"]}, "run_times": ["structure search with the learned potential PET-MAD, 3 runs (74 to 163 atoms): 502 to 713 s each on 16 vCPUs (AMD EPYC).", "r²SCAN relaxation in our DFT code, 3 runs (74 to 163 atoms): 89 to 2,057 s each on 16 vCPUs (AMD EPYC).", "r²SCAN single point in our DFT code, 3 runs (74 to 163 atoms): 336 to 1,704 s each on 16 vCPUs (AMD EPYC, Intel Xeon)."]}